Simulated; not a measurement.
{"formula": "Hg2CdTe2S", "space_group": "Cmc2_1", "property": "Seebeck coefficient against doping and temperature", "of": {"carriers": "holes"}, "method": {"name": "Boltzmann equation at a constant relaxation time, on HSE06's bands with spin–orbit coupling, as our own script fitted them to its levels and r²SCAN's", "program": "The DFT code and BoltzTraP2 26.3.1", "known_error": "In our tests on five undoped semimetals at 300 K, it had the wrong sign in two, and missed the measured coefficients by 8 to 79 μV/K, while it gave another, Fe₂VAl, a false gap of about 1 eV. In later tests with the DFT code on ScAs and WSi₂, whose bands overlap by over 1 eV, it had the right signs, and missed their small coefficients by up to 7 μV/K. In our tests on 16 doped crystals with gaps under 1 eV in r²SCAN, it missed 66 measured coefficients by 20 μV/K in the median, and nine in ten by under 70."}, "notes": ["BoltzTraP2 interpolated the bands from 99 k-points that symmetry leaves distinct, and misses further points near the edges by about 2 meV.", "The undoped values hang on the gap, and the coefficient above all on the assumption that electrons and holes have the same relaxation time. At 300 and 600 K they hold only for a perfect crystal, since a real one's defects can outnumber so few carriers. At 300 K the coefficient can be tens of μV/K off, since the sums count no state over 18 kT from the Fermi level.", "Each mass is that of one parabolic band with as many holes and the same conductivity or Seebeck coefficient. Those are of the holes alone, and count the undoped crystal's own among them.", "The values without an axis are for grains of all orientations side by side.", "While one sign of carrier conducts, the coefficient depends on how the relaxation time changes with energy, and not on its length. The second set of values has scattering in proportion to the density of states, which in doped crystals missed measurements by more, nearly always falling short, and sometimes had the wrong sign.", "The highest power factor is sought among the dopings of 10¹⁷ to 10²¹ per cm³ that give the coefficient the carriers' own sign, and leave the Fermi level within 0.5 eV of the gap.", "Doping only moves the Fermi level in the static crystal's bands, which is crude at 10²¹ per cm³. Phonon drag and polarons are left out, and whether the crystal can be so doped or so heated isn't calculated.", "The remaining notes are on the crystal's structure and ground state.", "The ground state's two gaps alone don't show whether spin–orbit coupling has inverted the bands.", "With spin–orbit coupling a gap in r²SCAN+rVV10 is usually too narrow, unless the bands are inverted, so it needn't be nearer the real one than the gap without."], "caution": "Some of these results are doubtful; see the notes after them.", "values": {"net_doping_per_cm3": [1e+18, 1e+19, 1e+20, 1e+21], "seebeck_coefficient_microvolt_per_K": {"300 K": [459, 274, 125, 34], "600 K": [494, 383, 200, 65], "900 K": [-134, 382, 250, 92]}, "seebeck_coefficient_with_scattering_by_density_of_states_microvolt_per_K": {"300 K": [330, 158, 76, 3], "600 K": [-372, 245, 132, 18], "900 K": [-280, -287, 144, 38]}, "seebeck_coefficient_by_axis_microvolt_per_K": {"a": {"300 K": [432, 249, 115, 22], "600 K": [474, 364, 186, 48], "900 K": [-156, 358, 233, 77]}, "b": {"300 K": [462, 276, 124, 34], "600 K": [501, 383, 200, 61], "900 K": [-119, 385, 248, 82]}, "c": {"300 K": [502, 309, 136, 42], "600 K": [509, 402, 213, 80], "900 K": [-126, 401, 267, 111]}}, "conductivity_over_relaxation_time_1e18_per_ohm_m_s": {"300 K": [0.038, 0.36, 3.2, 26], "600 K": [0.035, 0.32, 3.1, 25], "900 K": [0.17, 0.31, 2.9, 23]}, "conductivity_over_relaxation_time_by_axis_1e18_per_ohm_m_s": {"a": {"300 K": [0.046, 0.42, 3.2, 21], "600 K": [0.035, 0.32, 2.9, 19], "900 K": [0.18, 0.29, 2.6, 18]}, "b": {"300 K": [0.039, 0.38, 3.4, 28], "600 K": [0.036, 0.33, 3.2, 26], "900 K": [0.17, 0.33, 3.0, 24]}, "c": {"300 K": [0.028, 0.29, 3.1, 29], "600 K": [0.033, 0.31, 3.1, 29], "900 K": [0.18, 0.32, 3.0, 28]}}, "undoped_seebeck_coefficient_microvolt_per_K": {"300 K": -684, "600 K": -343, "900 K": -233}, "undoped_seebeck_coefficient_with_scattering_by_density_of_states_microvolt_per_K": {"300 K": -767, "600 K": -363, "900 K": -232}, "undoped_seebeck_coefficient_by_axis_microvolt_per_K": {"a": {"300 K": -663, "600 K": -346, "900 K": -240}, "b": {"300 K": -674, "600 K": -336, "900 K": -226}, "c": {"300 K": -717, "600 K": -348, "900 K": -232}}, "undoped_conductivity_over_relaxation_time_1e18_per_ohm_m_s": {"300 K": 0.00012, "600 K": 0.033, "900 K": 0.27}, "undoped_conductivity_over_relaxation_time_by_axis_1e18_per_ohm_m_s": {"a": {"300 K": 0.00012, "600 K": 0.035, "900 K": 0.28}, "b": {"300 K": 0.00011, "600 K": 0.032, "900 K": 0.26}, "c": {"300 K": 0.00011, "600 K": 0.033, "900 K": 0.27}}, "undoped_carriers_of_each_sign_per_cm3": {"300 K": 220000000000000.0, "600 K": 7.6e+16, "900 K": 7.2e+17}, "fermi_level_below_the_valence_band_top_eV": {"300 K": [-0.06, 0.0, 0.09, 0.33], "600 K": [-0.2, -0.08, 0.06, 0.32], "900 K": [-0.34, -0.19, 0.01, 0.3]}, "conductivity_mass_in_electron_masses": {"300 K": [0.74, 0.78, 0.88, 1.1], "600 K": [0.87, 0.88, 0.92, 1.1], "900 K": [0.96, 0.96, 0.99, 1.2]}, "seebeck_mass_in_electron_masses": {"300 K": [0.77, 0.83, 1.0, 1.1], "600 K": [0.98, 0.99, 1.0, 1.1], "900 K": [1.0, 1.0, 1.1, 1.1]}, "highest_power_factor_over_relaxation_time_1e10_W_per_m_K2_s": {"300 K": 5.0, "600 K": 14, "900 K": 23}, "doping_at_that_power_factor_per_cm3": {"300 K": 1e+20, "600 K": 3e+20, "900 K": 4e+20}, "seebeck_coefficient_at_that_power_factor_microvolt_per_K": {"300 K": 116, "600 K": 136, "900 K": 148}, "gap_of_these_bands_eV": 0.47}, "structure": {"cell": {"a": 13.361, "b": 7.68, "c": 7.307}, "sites": [["Hg", "8b", 0.1575, 0.1805, 0], ["Cd", "4a", 0, 0.3595, 0.4562], ["Te", "8b", 0.1608, 0.1709, 0.6125], ["S", "4a", 0, 0.3436, 0.1097]], "relaxed_in": "r²SCAN+rVV10", "starting_structure": "a calculated one from the Alexandria database"}, "ground_state": {"method": "r²SCAN+rVV10", "program": "dft", "energy_above_hull_meV_per_atom": 56, "magnetic_order": "none"}, "notes_on_the_results": {"notes": ["The bands are r²SCAN's, corrected by a fit to HSE06's own levels at 38 k-points. Near the edges the fit misses a point that is left out of it by about 4 meV, on average.", "The bands have a gap of 0.47 eV, against a gap of 0.09 eV in r²SCAN with spin–orbit coupling.", "Within 0.3 eV of their top, the valence bands have maxima at Γ (one valley) and at Γ (one valley, in one spin–orbit branch, 0.05 eV lower). Where the coupling parts the spins, a valley that is named for a point may lie beside it.", "The undoped crystal's own electrons and holes change the coefficient by 10 μV/K or more up to 10¹⁸ per cm³ at 600 K and up to 10¹⁹ at 900 K, and the second set's often at heavier doping and lower temperature too. Those values, of which some even have their sign reversed, hang on the gap, and on giving electrons and holes the same relaxation time.", "The remaining notes are on the crystal's structure and ground state.", "In r²SCAN+rVV10, a gap as narrow as this crystal's is often half the real one, or less."]}, "run_times": {"this_property": ["r²SCAN single point, 2 runs (12 atoms): 11 s (36 k-points) and 25 s (5×5×5 k-mesh) on 4 vCPUs (AMD EPYC 9R45).", "r²SCAN single point with band energies, 2 runs (12 atoms, 72 k-points): 18 s (bands at 4 k-points) and 70 s (bands at 76 k-points) on 4 vCPUs.", "r²SCAN single point with band energies (12 atoms, 72 k-points, bands at 4 k-points): 7 s on 16 vCPUs (AMD EPYC).", "r²SCAN+SOC single point with band energies, 7 runs (12 atoms, 72 k-points): from 35 s (bands at 16 k-points) to 82 s (bands at 64 k-points) on 16 vCPUs (AMD EPYC), summing to 5.7 min.", "Gaussian-process model of a hybrid's correction to the bands, 3 runs: 1 to 2 s each on 4 vCPUs (AMD EPYC), summing to 5 s.", "HSE06+SOC single point with band energies, 5 runs (12 atoms, 3×3×3 k-mesh, bands at 6 k-points, light settings): 3.7 to 7.8 min each on 32 vCPUs, summing to 26 min.", "BoltzTraP2, band interpolation and Boltzmann transport (12 atoms, 12 bands, 99 irreducible k-points): 10 s on 4 vCPUs (AMD EPYC).", "BoltzTraP2, band interpolation and search for valleys (12 atoms, 12 bands, 99 irreducible k-points): 6 s on 4 vCPUs (AMD EPYC).", "Together these used 16 vCPU-hours."]}}